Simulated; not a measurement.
{"formula": "VOSe", "space_group": "P3m1", "property": "magnetic moments under pressure", "method": {"name": "r²SCAN+rVV10, from cells of slightly less and more volume with the shape and atoms relaxed, at 0 K", "program": "dft", "known_error": "In our tests of r²SCAN on three strongly magnetic metals, the net moment's fall with pressure was within 12% of the measured one in two of them, but three times too small in YFe₂, and in 29 crystals whose d ln m/d ln V was 1 or more, another meta-GGA found no magnetic order in half, and typically differed by a factor of two in the rest."}, "notes": ["Its molecules, chains or layers are only weakly bound to one another, so the modulus, and any slope per GPa, is rough.", "The remaining notes are on the crystal's structure and ground state.", "Without a U, r²SCAN+rVV10 can turn an insulating oxide or halide with moments into a metal.", "r²SCAN+rVV10 can give a metal moments that are too large, or that the real one lacks, and can choose the wrong order."], "structure": {"cell": {"a": 3.14, "c": 5.467}, "sites": [["V", "1a", 0, 0, 0], ["O", "1b", "1/3", "2/3", 0.1269], ["Se", "1c", "2/3", "1/3", 0.6755]], "relaxed_in": "r²SCAN+rVV10", "starting_structure": "a calculated one from the Alexandria database"}, "values": {"log_moment_slope_with_log_volume": 0.28, "hydrostatic_bulk_modulus_GPa": 37.4}, "ground_state": {"method": "r²SCAN+rVV10", "program": "dft", "energy_above_hull_meV_per_atom": 184, "magnetic_order": "ferromagnetic"}, "notes_on_the_results": {"notes": ["With 2% less and more volume (steps of 0.02 in ln V), and the shape and atoms relaxed, in the same magnetic order, the pressure changes by +0.84 and −0.66 GPa, which is a bulk modulus of 37.4 GPa. Each 1% of volume changes a by 0.09% and c by 0.83%.", "The integral of the spin density's size, which is 0.60 μB per atom, changes by −0.63% when squeezed and by +0.49% when stretched, so d ln m/d ln V is 0.28. The net moment changes by −0.004 and +0.001 μB per formula unit."]}, "run_times": {"this_property": ["r²SCAN+rVV10 relaxation in a fixed cell, 5 runs (3 atoms, 5,184 k-points, spin-polarised): from 15 s (1 step) to 35 s (4 steps) on 16 vCPUs (AMD EPYC), summing to 2.0 min."]}}